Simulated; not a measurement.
{"formula": "Na2PtH4", "space_group": "I4/mmm", "property": "band gap under pressure", "method": {"name": "r²SCAN, from cells of slightly less and more volume with the shape and atoms relaxed, at 0 K", "program": "dft", "known_error": "In our tests of r²SCAN on nine mostly stiff crystals without moments, the gap's dE/d ln V was on average 1.0 eV from the measured one and its dE/dP 7 meV per GPa, though a soft crystal's error per GPa can be many times that."}, "notes": ["The slopes leave out spin–orbit coupling, which can change them.", "The remaining notes are on the crystal's structure and ground state.", "The gap in r²SCAN is typically 20 to 30% too narrow, by our tests.", "With spin–orbit coupling a gap in r²SCAN is usually too narrow, so it needn't be nearer the real one than the gap without."], "caution": "Some of these results are doubtful; see the notes after them.", "structure": {"cell": {"a": 5.209, "c": 6.627}, "sites": [["Na", "4d", 0, 0.5, 0.25], ["Pt", "2a", 0, 0, 0], ["H", "8h", 0.2231, 0.2231, 0]], "relaxed_in": "r²SCAN", "starting_structure": "a measured one, of the deuterated compound, from the Crystallography Open Database"}, "values": {"gap_slope_with_pressure_meV_per_GPa": 0.7, "gap_slope_with_log_volume_eV": -0.02, "least_direct_gap_slope_with_log_volume_eV": -0.22, "hydrostatic_bulk_modulus_GPa": 25.5}, "ground_state": {"method": "r²SCAN", "program": "dft", "energy_above_hull_meV_per_atom": 0, "band_gap_eV": 2.56, "band_gap_with_spin_orbit_eV": 2.28, "magnetic_order": "none"}, "notes_on_the_results": {"notes": ["With 2% less and more volume (steps of 0.02 in ln V), and the shape and atoms relaxed, the pressure changes by +0.53 and −0.49 GPa, which is a bulk modulus of 25.5 GPa. Each 1% of volume changes a by 0.34% and c by 0.33%.", "The r²SCAN gap changes by 0 meV when squeezed and by −1 meV when stretched, so dE/d ln V is −0.02 eV and dE/dP is 0.7 meV per GPa.", "The least direct gap changes by +4 meV when squeezed and by −4 meV when stretched, so its dE/d ln V is −0.22 eV and its dE/dP is 8.6 meV per GPa.", "A slope of under 1 eV in the volume is within the method's error, so even its sign is unsure."]}, "run_times": {"this_property": ["r²SCAN relaxation in a fixed cell, 5 runs (7 atoms, 432 k-points): from 6 s (1 step) to 11 s (3 steps) on 4 vCPUs (AMD EPYC), summing to 38 s.", "r²SCAN single point with band energies, 3 runs (7 atoms, 5×5×5 k-mesh, bands at 39 k-points): 4 to 6 s each on 4 vCPUs (AMD EPYC), summing to 15 s.", "Together these used 3.5 vCPU-minutes."]}}